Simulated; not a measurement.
{"formula": "MgCdPdF6", "space_group": "P-31c", "property": "relaxed structure and formation energy", "method": {"name": "r²SCAN", "program": "dft", "known_error": "On oxides and halides in our tests, it missed measured formation enthalpies by 0.07 eV per atom and volumes by 1% on average. Its competing phases and elements may have used any of our builds. Put on one zero, their energies agreed within 0.13 meV per atom in nine of ten, but about one magnetic run in fifty ended in another state."}, "notes": ["A learned potential took the relaxation's first steps, and DFT finished it. No distortion of lower symmetry was looked for, except any that an order of spins or orbitals brings, so the crystal may be unstable against one.", "The hull is built from a list of measured and predicted phases of these elements, in the same method. Most of those were relaxed by a learned potential and then loosely by DFT, which in a few left the potential's cell as it was.", "In our tests the cohesive energies of 22 transition metals missed by 0.4 eV per atom on average, and a compound carries its elements' errors in proportion.", "Our list of phases has no other structure of this formula, so none was compared.", "r²SCAN can choose the wrong magnetic order, or give one to a crystal that really has none."], "caution": "Some of these results are doubtful; see the notes after them.", "structure": {"cell": {"a": 5.4, "c": 9.385}, "sites": [["Mg", "2c", "1/3", "2/3", 0.25], ["Cd", "2b", 0, 0, 0], ["Pd", "2d", "2/3", "1/3", 0.25], ["F", "12i", 0.0267, 0.3574, 0.1337]], "relaxed_in": "r²SCAN", "before_relaxation": {"source": "a calculated one from the Alexandria database", "space_group": "P-31c", "cell": {"a": 5.47, "c": 9.617}, "sites": [["Mg", "2c", "1/3", "2/3", 0.25], ["Cd", "2b", 0, 0, 0], ["Pd", "2d", "2/3", "1/3", 0.25], ["F", "12i", 0.0261, 0.3574, 0.1343]]}}, "values": {"formation_energy_eV_per_atom": -2.539, "energy_above_hull_meV_per_atom": 42, "cohesive_energy_eV_per_atom": 3.89, "band_gap_eV": 2.39, "gap_is_direct": false, "least_direct_gap_eV": 2.45, "density_g_per_cm3": 5.0, "volume_Å3_per_atom": 13.17, "magnetic_order": "antiferromagnetic", "kind_of_order_is_decided_in_this_method": true, "net_moment_μB_per_formula_unit": 0.0, "dimensions_of_bonding": 3, "is_polar": false, "nearest_neighbours_Å": {"Mg–F": 1.99, "Pd–F": 2.18, "Cd–F": 2.25}, "neighbours": {"Mg": "6 F at 1.99 Å [MgF₆ octahedron, angles 87 to 93°]", "Cd": "6 F at 2.25 Å [CdF₆ octahedron]", "Pd": "6 F at 2.18 Å [PdF₆ octahedron, angles 79 to 97°]", "F": "1 Mg at 1.99 Å, 1 Pd at 2.18 Å and 1 Cd at 2.25 Å"}, "shortest_distances_of_other_pairs_Å": {"Mg–Pd": 3.12, "Mg–Cd": 3.9, "Cd–Pd": 3.9}, "lowest_mixture_of_other_formulas": [{"formula": "CdF2", "space_group": "Fm-3m", "share_of_atoms": 0.333, "formation_energy_eV_per_atom": -2.495, "structure_is_from": "the Materials Project"}, {"formula": "MgF2", "space_group": "P4_2/mnm", "share_of_atoms": 0.333, "formation_energy_eV_per_atom": -3.835, "structure_is_from": "the Materials Project"}, {"formula": "PdF2", "space_group": "Pa-3", "share_of_atoms": 0.333, "formation_energy_eV_per_atom": -1.412, "structure_is_from": "the Materials Project"}], "energy_above_that_mixture_meV_per_atom": 42}, "notes_on_the_results": {"notes": ["The lowest orders that were compared lie within 1 meV per magnetic atom of each other, so in this method the crystal would order only below about 10 K, if at all, unless other pairs of spins couple more strongly.", "Through its 6 F, Mg shares edges with 3 Pd, and corners with 6 Cd. Through its 6 F, Cd shares corners with 6 Mg and 6 Pd. Through its 6 F, Pd shares edges with 3 Mg, and corners with 6 Cd.", "The formation energy is relative to hcp Mg, hcp Cd, fcc Pd (ferromagnetic in r²SCAN, unlike the real metal; the moments lower that metal by about 10 meV per Pd atom) and F₂ molecules.", "The PdF₂ in the mixture lies 2 meV per atom below its usual form, which is in space group P4_2/mnm (COD 2310524).", "The band gap is indirect, from A to L. The least direct gap lies at a point near k = (0.21, 0.17, 0.4). Here k is in the reciprocal axes of the conventional cell.", "Without a U, the gap in r²SCAN of a compound with moments on an open d shell can be several times too narrow."]}, "run_times": {"relaxation_and_ground_state": ["The learned potential PET-MAD, first guess at the structure, which DFT may not use (18 atoms): 11 s on 4 vCPUs (AMD EPYC).", "r²SCAN single point, 6 runs (18 atoms): from 7 s (48 k-points, light settings) to 17 s (96 k-points, spin-polarised, light settings) on 4 vCPUs, summing to 81 s.", "r²SCAN single point, 6 runs (spin-polarised): from 9 s to 16 s (both of those: 36 atoms, 24 k-points, light settings) on 16 vCPUs (Intel Xeon), summing to 76 s.", "r²SCAN relaxation (18 atoms, 48 k-points, spin-polarised, 5 steps): 11 s on 16 vCPUs (Intel Xeon).", "r²SCAN single point with band energies, 2 runs (18 atoms, 196 k-points, spin-polarised): 19 s (bands at 48 k-points) and 34 s (bands at 52 k-points) on 16 vCPUs (Intel Xeon).", "Together these used 43 vCPU-minutes."]}}